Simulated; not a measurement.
{"formula": "SrAuAs2", "space_group": "Cmcm", "property": "relaxed structure and formation energy", "method": {"name": "r²SCAN", "program": "our DFT code", "known_error": "On compounds other than oxides and halides in our tests, it missed measured formation enthalpies by 0.06 eV per atom and volumes by 1.6% on average. Its competing phases and elements may have used any of our builds. Put on one zero, their energies agreed within 0.13 meV per atom in nine of ten, but about one magnetic run in fifty ended in another state."}, "notes": ["A learned potential took the relaxation's first steps, and DFT finished it. No distortion of lower symmetry was looked for, except any that an order of spins or orbitals brings, so the crystal may be unstable against one.", "The values with spin–orbit coupling rest on a further run, with no atom moved. All the others leave it out. In our tests on six compounds, our DFT code and VASP differed by 0.01 eV per atom on average in the coupling's effect on the formation energy.", "The hull is built from a list of measured and predicted phases of these elements, in the same method. Most of those were relaxed by a learned potential and then loosely by DFT, which in a few left the potential's cell as it was.", "In our tests the cohesive energies of 22 transition metals missed by 0.4 eV per atom on average, and a compound carries its elements' errors in proportion.", "The states at the Fermi level are averaged over about 0.1 eV.", "A label such as As1 counts that element's sites, in the structure's order.", "The formation energy is relative to fcc Sr (ferromagnetic in r²SCAN, unlike the real metal; the moments lower that metal by about 8 meV per Sr atom), fcc Au and black As (not its usual form).", "Our list of phases has no other structure of this formula, so none was compared."], "values": {"formation_energy_eV_per_atom": -0.675, "energy_above_hull_meV_per_atom": 122, "cohesive_energy_eV_per_atom": 3.41, "band_gap_eV": 0.0, "states_at_fermi_level_per_eV_per_atom": 0.39, "unenhanced_sommerfeld_coefficient_mJ_per_K2_per_mol_of_atoms": 0.93, "density_g_per_cm3": 7.64, "volume_Å3_per_atom": 23.62, "magnetic_order": "none", "formation_energy_with_spin_orbit_eV_per_atom": -0.685, "band_gap_with_spin_orbit_eV": 0.0, "states_at_fermi_level_with_spin_orbit_per_eV_per_atom": 0.4, "dimensions_of_bonding": 3, "is_polar": false, "nearest_neighbours_Å": {"Au–As": 2.56, "Sr–As": 3.21}, "neighbours": {"Sr": "10 As at 3.21 to 3.59 Å and 4 Au at 3.53 Å", "Au": "5 As (1 at 2.56, 2 at 2.63 and 2 at 2.72 Å) [distorted AuAs₅ square pyramid]", "As1": "1 Au at 2.56 Å, 2 As at 2.60 Å and 6 Sr (2 at 3.21 and 4 at 3.59 Å)", "As2": "4 Au (2 at 2.63 and 2 at 2.72 Å) and 4 Sr (2 at 3.30 and 2 at 3.52 Å)"}, "lowest_mixture_of_other_formulas": [{"formula": "SrAuAs", "space_group": "P6_3/mmc", "share_of_atoms": 0.75, "formation_energy_eV_per_atom": -1.062, "structure_is_from": "the Materials Project"}, {"formula": "As", "share_of_atoms": 0.25}], "energy_above_that_mixture_meV_per_atom": 122}, "structure": {"cell": {"a": 4.515, "b": 17.159, "c": 4.877}, "sites": [["Sr", "4c", 0, 0.1059, 0.25], ["Au", "4c", 0, 0.3241, 0.25], ["As", "4c", 0, 0.4733, 0.25], ["As", "4c", 0, 0.7459, 0.25]], "relaxed_in": "r²SCAN", "before_relaxation": {"source": "a calculated one from the Alexandria database", "space_group": "Cmcm", "cell": {"a": 4.488, "b": 17.411, "c": 4.954}, "sites": [["Sr", "4c", 0, 0.1058, 0.25], ["Au", "4c", 0, 0.3274, 0.25], ["As", "4c", 0, 0.4752, 0.25], ["As", "4c", 0, 0.7457, 0.25]]}}, "notes_on_the_results": {"notes": ["Through its 10 As, Sr shares faces with 6 Sr and 5 Au, edges with 8 Sr, and corners with 4 Sr and 6 Au. Through its 5 As, Au shares faces with 5 Sr, edges with 4 Au, and corners with 6 Sr and 4 Au (Au–As–Au 119 to 128°).", "No moments survive from a start with parallel spins."]}, "run_times": {"relaxation_and_ground_state": ["The learned potential PET-MAD, first guess at the structure, which DFT may not use (8 atoms): 11 s on 4 vCPUs (Intel Xeon).", "Our DFT code, r²SCAN single point, 4 runs (8 atoms): from 10 s (160 k-points, light settings) to 26 s (540 k-points) on 4 vCPUs (Intel Xeon), summing to 66 s.", "Our DFT code, r²SCAN relaxation, 2 runs (8 atoms): 9 s (216 k-points, 6 steps) and 14 s (540 k-points, 8 steps) on 16 vCPUs.", "Our DFT code, r²SCAN single point with band energies (8 atoms, 216 k-points, bands at 214 k-points): 7 s on 16 vCPUs (AMD EPYC).", "Our DFT code, r²SCAN single point with density of states (8 atoms, 100 k-points, 800-point k-mesh for the density of states): 25 s on 4 vCPUs (Intel Xeon).", "Our DFT code, r²SCAN+SOC single point with density of states (8 atoms, 100 k-points, 800-point k-mesh for the density of states): 20 s on 16 vCPUs (AMD EPYC).", "Together these used 20 vCPU-minutes."]}}